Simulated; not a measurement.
{"property": "migration barrier of a dopant or an impurity", "host": "Al2O3", "host_structure": "corundum", "guest": "Br", "defect": "interstitial Br", "charge": 1, "unpaired_electrons": 0, "choice_of_charge": "A rough first look in r²SCAN tried the charges +1 and −1. This one was taken as the lowest of those over part of the gap. It needn't be the stable one at a given Fermi level.", "definition": "The highest point of the lowest path that was found on which the guest can travel without end in at least one direction, counted from the defect's lowest form (a form is a relaxed local minimum), at a fixed charge and spin. As for diffusion in equilibrium, the path needn't pass through that form, though a guest that starts there has to get out of it first. The guest may take a host atom's site while that atom stays beside it (within 3.3 Å for the lowest form, unless the path has a lower one, and about 4.7 Å on the way, or 0.3 Å more in the larger cell). It leaves out the energy to form the defect, and any trapping at others.", "method": "Plane-wave PAW DFT in our DFT code, on the host's r²SCAN lattice, with the supercell fixed and all atoms free. Forms were relaxed from many starts and joined by climbing-image elastic bands, in r²SCAN at 420 eV, in 80 sites with one mean-value k-point. The search then went on from its low forms and hops in 270 sites with the Γ point. In all it took 191 relaxations and 169 bands in r²SCAN. r²SCAN's barrier is from single points on the deciding structures, at 520 eV with one mean-value k-point. HSE06's adds to each of those the change from r²SCAN to HSE06 in the 80-site cell, where both relaxed the forms and the bands. HSE06 had no search of its own. The barrier has no spin polarisation. Single points at 420 eV, with the searches' k-points, then tested the lowest form and the highest saddle against r²SCAN's triplet and, if that lay under 2.5 eV above, against a start with opposite spins. Warnings about magnetism can come from those. A charged cell has a uniform background, and no correction, which would nearly cancel in a barrier. There is no zero-point, thermal, spin–orbit or added dispersion term.", "known_errors": "Against measured barriers of interstitials, r²SCAN missed 13 in covalent semiconductors, mostly silicon, by 0.11 eV on average (at worst 0.75 too low); 5 of H, Li and He in TiO₂, SnO₂ and In₂O₃ by 0.42 eV on average (at worst 1.15 too low); and 10 loosely measured ones, most in nitrides, by 0.43 eV on average (at worst 1.15 too low). HSE06 did about as well. None was of a halogen or in HfO₂, ZrO₂ or Al₂O₃, and a measured barrier can include trapping or be along a harder direction. The search can miss a lower form or path. A second one, with other random starts and twice the effort, moved 3 of 97 barriers by over 0.1 eV. VASP, on the same structures, came within 0.02 eV of 18 r²SCAN barriers of closed-shell defects in hosts with a gap, on average, and 0.11 at worst.", "migration_barrier_eV": {"r2SCAN": 1.52, "HSE06": 1.61}, "r2SCAN_barrier_is_for_travel": "in all three dimensions", "directions": {"about": "These are r²SCAN's as relaxed, and those by extent count from form A. Directions and planes are in the conventional cell, and stand for their equivalents, which together may span more dimensions than one path does. All but the lowest had a lighter search, and so are upper bounds.", "r2SCAN_barriers_by_extent_of_travel_eV": {"in all three dimensions": 1.52}, "if_it_never_rests_on_a_host_site": {"r2SCAN_barrier_eV": 0.99, "from_a_form_whose_r2SCAN_energy_is_eV": 0.53, "which_is": "Br between the sites, with a displaced Al atom 2.6 Å from it. Nearest to the guest are 2 O at 1.87 to 1.90 Å and 1 Al at 2.21 Å."}}, "path": {"about": "Structures and energies here are r²SCAN's as relaxed, before the final single points, and energies count from form A. A letter stands for all of a form's copies by symmetry, and a hop may be taken either way. Up to five of the lowest forms are listed, with those on the path. Other atoms than those named may lie well off their sites.", "forms": {"A": {"r2SCAN_energy_eV": 0.0, "is": "Br on a site of O, with a displaced O atom 2.9 Å from it. Nearest to the guest are 4 Al at 2.23 to 2.36 Å and 6 O at 2.70 to 2.78 Å."}, "B": {"r2SCAN_energy_eV": 0.06, "is": "Br on a site of O, with a displaced O atom 2.6 Å from it. Nearest to the guest are 4 Al at 2.23 to 2.35 Å and 7 O at 2.60 to 2.78 Å."}, "C": {"r2SCAN_energy_eV": 0.06, "is": "Br on a site of O, with a displaced O atom 2.7 Å from it. Nearest to the guest are 4 Al at 2.20 to 2.37 Å and 2 O at 2.63 to 2.72 Å."}, "D": {"r2SCAN_energy_eV": 0.07, "is": "Br on a site of O, with a displaced O atom 2.6 Å from it. Nearest to the guest are 4 Al at 2.21 to 2.34 Å and 5 O at 2.56 to 2.76 Å."}, "E": {"r2SCAN_energy_eV": 0.1, "is": "Br on a site of O, with a displaced O atom 2.7 Å from it. Nearest to the guest are 4 Al at 2.21 to 2.34 Å and 5 O at 2.67 to 2.76 Å."}, "F": {"r2SCAN_energy_eV": 0.53, "is": "Br between the sites, with a displaced Al atom 2.6 Å from it. Nearest to the guest are 2 O at 1.87 to 1.90 Å and 1 Al at 2.21 Å."}, "G": {"r2SCAN_energy_eV": 0.93, "is": "Br between the sites. Nearest to the guest are 1 O at 1.75 Å and 1 O at 1.98 Å."}, "H": {"r2SCAN_energy_eV": 0.98, "is": "Br between the sites, with a displaced Al atom 2.4 Å from it. Nearest to the guest are 2 O at 1.84 to 1.89 Å."}, "I": {"r2SCAN_energy_eV": 1.12, "is": "Br 0.9 Å from a site of O, with a displaced O atom 1.8 Å from it. Nearest to the guest are 1 O at 1.78 Å and 1 Al at 2.20 Å."}}, "hops": [{"hop": 1, "between": ["F", "H"], "largest_moves": "Br by 1.1 Å", "r2SCAN_energies_along_it_eV": [0.53, 0.87, 1.31, 1.15, 0.98]}, {"hop": 2, "between": ["G", "H"], "largest_moves": "Al by 1.6 Å", "r2SCAN_energies_along_it_eV": [0.93, 1.18, 1.52, 1.13, 0.98], "is_the_highest": true}, {"hop": 3, "between": ["I", "G"], "largest_moves": "Br by 0.8 Å, O by 0.8 Å and Al by 0.7 Å", "r2SCAN_energies_along_it_eV": [1.12, 1.29, 1.43, 1.15, 0.93]}, {"hop": 4, "between": ["I", "G"], "largest_moves": "Br by 1.0 Å and Al by 0.9 Å", "r2SCAN_energies_along_it_eV": [1.12, 1.27, 1.38, 1.14, 0.93]}, {"hop": 5, "between": ["F", "F"], "largest_moves": "Al by 1.1 Å, Al by 1.1 Å and Br by 0.6 Å", "r2SCAN_energies_along_it_eV": [0.53, 0.65, 0.87, 0.65, 0.53]}], "a_sequence_of_hops_that_repeats": [1, 2, 3, 4, 2, 1, 5], "at_the_highest_saddle": "Nearest to the guest are 2 O at 1.88 to 1.89 Å and 1 Al at 2.21 Å.", "r2SCAN_top_of_the_lowest_path_found_that_passes_through_A_as_relaxed_eV": 1.82}, "r2SCAN_as_relaxed_by_sites_in_the_supercell_eV": {"80": 1.49, "270": 1.52, "80, for the larger cell's form and saddle": 1.49}, "structures": {"about": "The cells are the host's r²SCAN ones. The atoms are those within 4.5 Å of the guest, in Å from it, as r²SCAN relaxed them. The saddle needn't lie beside the lowest form.", "space_group": "R-3c (167)", "conventional_cell_ang": [[4.759, 0.0, 0.0], [-2.379, 4.121, 0.0], [0.0, 0.0, 12.995]], "supercell_ang": [[-7.138, -12.364, 0.0], [-7.138, 12.364, 0.0], [0.0, -8.242, -12.995]], "lowest_form": ["Br 0.00 0.00 0.00", "Al -0.96 1.68 1.10", "Al 2.04 0.14 -0.88", "Al -1.21 -1.57 -1.24", "Al -0.92 -1.47 1.60", "O -0.18 -2.69 0.13", "O 0.94 1.34 -2.15", "O -2.38 -1.38 0.14", "O -1.83 0.00 -2.06", "O 1.41 -1.06 -2.14", "O 0.60 1.45 2.29", "O -1.59 0.14 2.30", "O 0.80 -1.49 2.28", "O 0.09 2.83 0.13", "O 2.38 1.58 0.09", "O 0.17 -1.71 -2.31", "O 2.55 -1.36 0.08", "O -2.52 1.53 0.14", "Al 1.53 -2.74 0.91", "Al -0.80 1.36 -2.91", "Al -3.28 0.06 -0.73", "Al 1.57 2.82 -1.26", "Al 1.55 0.02 3.11", "Al 1.58 2.79 1.43", "O -1.54 2.84 -2.06", "O 3.19 0.13 2.25", "O 3.28 0.04 -2.11", "Al 1.63 0.06 -3.58", "O -1.66 2.72 2.34", "Al -0.84 1.37 3.66", "O -1.71 -3.01 -2.08", "O -1.81 -2.80 2.31", "O -0.08 0.10 -4.24", "Al -0.84 4.16 -0.76", "Al 4.00 1.40 0.97", "Al -0.84 -4.20 -0.75", "Al 3.94 -1.37 1.41", "Al 1.56 -2.84 -2.98", "Al -3.21 2.77 -1.23", "Al -3.28 -2.79 0.96", "O 0.09 -0.01 4.43", "Al 4.04 -1.45 -1.26", "Al -3.24 0.00 3.12"], "highest_saddle": ["Br 0.00 0.00 0.00", "O -0.61 -0.90 1.53", "O -0.08 0.71 -1.74", "Al -1.91 0.57 -0.96", "Al 1.00 2.13 0.52", "O 1.99 0.65 1.31", "Al 1.00 -0.90 -2.10", "O -0.57 2.02 1.40", "O 0.02 -2.29 -1.14", "Al 1.12 -0.83 2.23", "Al -1.45 -2.30 0.27", "O -2.25 -1.11 -1.10", "Al -1.37 0.68 2.48", "O 2.58 -0.87 -1.05", "O -2.80 0.59 1.05", "O 1.71 -2.24 1.17", "O 2.33 1.92 -0.98", "Al 0.98 2.01 -2.43", "O 0.24 3.22 -0.98", "O -2.37 2.20 -1.03", "Al 3.35 0.60 -0.15", "O 0.29 0.48 3.40", "O -0.50 -0.93 -3.36", "Al -1.43 -2.25 -2.44", "Al 0.99 -3.55 -0.20", "O 1.72 0.46 -3.28", "O -0.47 -3.56 1.14", "O -3.05 -2.27 1.13", "Al 3.35 -2.14 0.30", "O -0.67 2.20 -3.31", "O 0.34 -2.09 3.44", "O -2.31 -0.74 3.32", "O 1.76 3.55 1.20", "Al -1.37 3.45 -1.91", "O -2.89 0.53 -2.99", "Al -1.40 3.43 2.05", "O 1.75 -2.08 -3.26", "O -2.16 -3.50 -1.04", "Al 3.41 0.64 2.52", "Al -3.74 -0.75 1.96", "O 2.51 -0.76 3.40", "Al -3.77 2.03 0.37", "O 4.10 -0.66 1.14", "Al -1.36 0.61 -4.08", "O 2.63 -3.40 -1.02", "Al -3.89 -0.87 -1.93", "Al 0.99 -3.54 2.49"]}, "warnings_in_any_run_including_those_set_aside": {"cutoff_below_recommended": "The cutoff of 420 eV is below the recommended 500 eV.", "neb_end_point": "The last end point is at least 0.643 eV higher than another geometry on the same side of the energy maximum, so the barrier from this end point is underestimated.", "barrier_in_doubt": "The path is highest at an end point, so it has no barrier, to the accuracy of force_tolerance.", "lost_moment": "An atom or the cell lost its initial magnetic moment."}, "run_times": ["a first look at one charge, with several r²SCAN relaxations side by side, in our DFT code (81 atoms): 80 s on 16 vCPUs (AMD EPYC).", "a stretch of the search, which is many r²SCAN relaxations and elastic bands, in our DFT code, 2 runs (81 to 271 atoms): 4,800 to 5,710 s each on 16 vCPUs (AMD EPYC).", "r²SCAN single point, in our DFT code, 2 runs (81 atoms): 7 to 12 s each on 16 vCPUs (AMD EPYC).", "r²SCAN single point, at the higher cutoff and on the finer mesh, in our DFT code, 6 runs (271 atoms): 37 to 57 s each on 16 vCPUs (AMD EPYC).", "relaxations in r²SCAN and then in HSE06, in our DFT code, 3 runs (81 atoms): 43 to 46 s each on 16 vCPUs (AMD EPYC).", "elastic bands in r²SCAN and then in HSE06, with their ends' relaxations, in our DFT code, 3 runs (81 atoms): 178 to 231 s each on 16 vCPUs (AMD EPYC).", "HSE06 single point, in our DFT code (81 atoms): 23 s on 16 vCPUs (AMD EPYC).", "r²SCAN single points that test a closed shell against spin-polarised states, in our DFT code, 3 runs (81 to 271 atoms): 32 to 108 s each on 16 vCPUs (AMD EPYC)."]}